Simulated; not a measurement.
{"fragment": "Cl", "formula": "Cl", "covered_by": "H*, 12 in the cell, or 10.8 a nm²", "face": "CoSi₂(111)", "about": "Part of a network of reactions for the thermal atomic layer deposition of CoSi2 on itself. The slab was cut from the crystal at rev-vdW-DF2's lattice (a = 5.349 Å), and is 10.7 Å thick, with its lowest 50% of atoms held and Si outermost. In rev-vdW-DF2 it had the lowest surface energy of 18 endings of 9 low-index faces that aren't polar, each in its smallest cell, at chemical potentials midway between those of the film's equilibria with its two neighbouring solids. In rev-vdW-DF2's tests of this slab with Cl, CO and an adatom, a finer k-mesh than the energies' moved an energy of adsorption by up to 0.02 eV (1.6%), a wider cell (where the site was the same) by 0.01 eV (1.2%), and more held layers by 0.09 eV (7.5%), where the percentages are of those energies' mean size.", "method": "Plane-wave PAW DFT in our DFT code. rev-vdW-DF2 made the structures and vibrations, from starts that learned potentials proposed, and r²SCAN+rVV10, optB88-vdW and RPBE are single points on those structures. optB88-vdW is close kin to rev-vdW-DF2, so their agreement shows little. RPBE has no dispersion, so it binds large fragments too weakly, to the slab and to each other. A star marks what is adsorbed. Energies are electronic, with no zero-point energy unless they say so. PET-MAD ran with D3 dispersion. The slab is Co36Si72, with its lowest 54 atoms held, in a cell of 1.12 nm² by 25 Å, with a dipole correction. Its k-mesh is 2×2 shifted for structures and 3×3 shifted for energies, which are extrapolated from a Gaussian smearing of 0.2 eV. Each energy had a search for lower electronic states. rev-vdW-DF2's also tested for a magnet, and the other methods have spin only where it found one. In a bond or a structure the slab's atoms are marked (s) and the layer's (l), and z is from the slab's highest atom under the layer alone. Atoms count as bonded within 1.22 times the sum of their covalent radii plus 0.1 Å, and hollows of different stacking aren't told apart. Wavenumbers are with the slab held still, so by the reduced mass the stretch of a bond to one of its atoms is too low, by up to about half where that atom is much the lighter. The layer is held still too, so the stretch of a heavy atom's bond to one of its light atoms can be several times too low. The layer's copies are spectators, and whatever the equation names is added to them. Every structure has that same count, which stay whole on the slab but are arranged anew, and its energy is taken against the layer alone, as its own search arranged it, which needn't be the lowest way. What is added can squeeze the spectators into the rest of a small cell, which can cost more than on a wide face at this coverage. Only a metal atom that is added, bare or in a complex, may bond to spectators, and not if one of its ligands is their like. Any other bond to one counts as another species, and so as another step. Whether such a layer would form, or last at a process's temperature, isn't tested here.", "the_layer_alone_in_rev-vdW-DF2": {"copies_by_their_bonds": {"H to 1 Co and 1 Si": 9, "H to 1 Si": 3}}, "known_errors": ["Against 9 binding energies of H, O and small molecules on Ru, Rh and Ir, derived from measurements, the mean absolute error was 0.33 eV (29% of the mean size) in rev-vdW-DF2, 0.49 (43%) in r²SCAN+rVV10, 0.33 (29%) in optB88-vdW and 0.29 (25%) in RPBE. In rev-vdW-DF2, all of them were too strong. RPBE's error is mostly that of NH₃ and two alkanes, which it binds too weakly or not at all. In rev-vdW-DF2, 7 differences between them of over 0.2 eV (0.61 on average) were 25% off, and 100% had the right sign. So rev-vdW-DF2 missed our pass mark (0.2 eV and 25%, with differences under 50% off and 85% right in sign). Trends between faces are barely tested. No measured case had a halogen, a precursor or a large ligand, or was on Mo or a compound.", "That check is of clean faces. Among spectators only two values were checked, water's binding among O on Ru and CO's barrier to burning among O on Rh (with 0.44 of a layer, against the measured 0.5), and the mean absolute error was 0.18 eV (20% of the mean size) in rev-vdW-DF2, 0.33 (37%) in r²SCAN+rVV10, 0.18 (21%) in optB88-vdW and 0.27 (30%) in RPBE. These are too few for a pass.", "A lower arrangement may exist. A fragment that is no step's reactant has seldom had such a start.", "Of 161 random states and tops on covered faces, a search twice as long from another seed found one lower by over 0.1 eV for 29 (18%), by 1.12 eV at most, and only a higher one for 25. It found one for 1 of the 2 that had none.", "In 14 random cases with no spin in the narrower cells, VASP's r²SCAN+rVV10 gave the saddles' heights over their two ends within 0.008 eV of this program's on average (1.0% of their mean size), and 0.04 eV at worst."], "search": "The learned potential PET-MAD relaxed 65 starts, and then 32 changes to the lowest. Some were set aside, as a spectator rose out of contact with the slab (2 starts). Another learned potential relaxed the lowest again. DFT relaxed 4 of the proposed structures.", "reaction": "Cl(g) → Cl*", "its_energy_eV": {"covered": {"rev-vdW-DF2": -3.57, "r²SCAN+rVV10": -3.6, "optB88-vdW": -3.58, "RPBE": -3.15, "range": "0.45 eV, 13% of their mean size (0.03 eV without RPBE)", "signs": "agree"}, "clean": {"rev-vdW-DF2": -3.22, "r²SCAN+rVV10": -3.37, "optB88-vdW": -3.16, "RPBE": -2.75}}, "rise_from_the_clean_face_eV": {"rev-vdW-DF2": -0.35, "r²SCAN+rVV10": -0.23, "optB88-vdW": -0.42, "RPBE": -0.4, "range": "0.19 eV, 54% of their mean size (0.19 eV without RPBE)", "signs": "agree"}, "in_rev-vdW-DF2": {"bonded": "Cl to 1 Si", "bonded_on_the_clean_face": "Cl to 1 Co and 1 Si", "bonds_to_the_slab_Å": {"Cl1–Si(s)": [2.12]}, "bader_charge_e": -0.73, "work_function_eV": {"the_layer_alone": 4.57, "with_it": 4.92}, "to_the_nearest_spectators_Å": ["Cl1–H(l) 2.97", "Cl1–H(l) 3.02", "Cl1–H(l) 3.04"], "structure_Å": "Cl1 0.00 0.00 2.11; Si(s) 0.03 -0.01 -0.01; H(l) -2.50 0.74 0.68; H(l) 0.66 -2.57 0.69; H(l) 1.96 1.86 0.72"}, "run_times": ["a search for a fragment's layers with the learned potential PET-MAD (134 atoms): 1,707 s on 16 vCPUs (AMD EPYC).", "anneals by molecular dynamics, and relaxations with a learned potential, and not DFT (120 atoms): 94 s on one shared H100.", "relaxations with a learned potential, and not DFT, 2 runs (120 to 121 atoms): 1 s each on one shared H100.", "rev-vdW-DF2 relaxation of a slab in our DFT code, 8 runs (120 to 121 atoms): 44 to 152 s each on 16 vCPUs (AMD EPYC, Intel Xeon).", "rev-vdW-DF2 single point on a slab in our DFT code, with a search for lower electronic states, 3 runs (120 to 121 atoms): 102 to 288 s each on 16 vCPUs (AMD EPYC, Intel Xeon).", "a search for a fragment's poses with the learned potential PET-MAD (109 atoms): 85 s on 16 vCPUs (AMD EPYC).", "a search for a fragment's poses among spectators with the learned potential PET-MAD (121 atoms): 210 s on 16 vCPUs (AMD EPYC).", "r²SCAN+rVV10 single point on a slab in our DFT code, with a search for lower electronic states, 2 runs (120 to 121 atoms): 144 to 171 s each on 16 vCPUs (AMD EPYC).", "optB88-vdW single point on a slab in our DFT code, with a search for lower electronic states, 2 runs (120 to 121 atoms): 42 to 82 s each on 16 vCPUs (AMD EPYC).", "RPBE single point on a slab in our DFT code, with a search for lower electronic states, 2 runs (120 to 121 atoms): 41 to 42 s each on 16 vCPUs (AMD EPYC).", "rev-vdW-DF2 force constants of an adsorbate by finite differences in our DFT code (121 atoms): 86 s on 16 vCPUs (AMD EPYC)."]}